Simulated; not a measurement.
{"formula": "RbSc(SeO3)2", "space_group": "P6_3mc", "property": "Raman spectrum", "method": {"name": "harmonic modes at Γ, from force constants, Born charges and Raman tensors by perturbation theory in r²SCAN, with Placzek's formula for a powder's areas at 532 nm and 300 K, off resonance", "program": "The DFT code, with our own scripts for the modes, their symmetries and their areas", "known_error": "In our tests on 40 insulators, half of 110 measured Raman lines were met within 1.4%, and nine in ten within 7%; the line of largest area was the one that is measured strongest in 8 of 10 crystals (whose spectra we took from memory), and no efficiency was set against a measured one."}, "notes": ["Strongest means of largest area. Widths aren't calculated, and a narrow line may stand taller.", "Only a few kinds of bond are examined in naming a mode's motion, so it may also stretch others.", "Polar modes are given at their transverse frequencies, with only the Raman area that is scattered within about 15 cm⁻¹ of those. Their longitudinal and oblique waves scatter at other frequencies, and are left out of the lines, the total and the shares.", "Stability away from Γ wasn't calculated.", "The remaining notes are on the crystal's structure and ground state.", "The gap in r²SCAN is typically 20 to 30% too narrow, by our tests."], "caution": "Some of these results are doubtful; see the notes after them.", "values": {"lines_allowed_by_symmetry": 26, "strongest_line_cm-1": 714, "strongest_line_percent_of_area": 18, "strongest_line_efficiency_1e-9_per_cm_per_sr": 110, "total_efficiency_1e-9_per_cm_per_sr": 650, "lines": [{"frequency_cm-1": 40, "symmetry": "E2", "area_percent_of_strongest": null, "kinetic_energy_and_motion": "Se 44%, O 23%, Rb 19%; shifts SeO₃ groups"}, {"frequency_cm-1": 53, "symmetry": "E2", "area_percent_of_strongest": 1, "kinetic_energy_and_motion": "O 61%, Rb 21%, Se 16%"}, {"frequency_cm-1": 65, "symmetry": "E1", "area_percent_of_strongest": 65, "kinetic_energy_and_motion": "O 76%, Se 19%"}, {"frequency_cm-1": 90, "symmetry": "A1", "area_percent_of_strongest": 3, "kinetic_energy_and_motion": "Rb 77%"}, {"frequency_cm-1": 94, "symmetry": "E1", "area_percent_of_strongest": 3, "kinetic_energy_and_motion": "Rb 73%, Se 16%"}, {"frequency_cm-1": 96, "symmetry": "E2", "area_percent_of_strongest": 4, "kinetic_energy_and_motion": "Rb 59%, O 24%, Se 15%"}, {"frequency_cm-1": 161, "symmetry": "A1", "area_percent_of_strongest": 34, "kinetic_energy_and_motion": "Se 73%, O 20%; shifts SeO₃ groups"}, {"frequency_cm-1": 166, "symmetry": "E2", "area_percent_of_strongest": 1, "kinetic_energy_and_motion": "Se 51%, O 48%; turns SeO₃ groups"}, {"frequency_cm-1": 170, "symmetry": "E1", "area_percent_of_strongest": 7, "kinetic_energy_and_motion": "Se 52%, O 48%; turns SeO₃ groups"}, {"frequency_cm-1": 251, "symmetry": "E1", "area_percent_of_strongest": 12, "kinetic_energy_and_motion": "O 56%, Sc 30%"}, {"frequency_cm-1": 252, "symmetry": "E2", "area_percent_of_strongest": 20, "kinetic_energy_and_motion": "O 57%, Sc 28%; turns SeO₃ groups"}, {"frequency_cm-1": 283, "symmetry": "E2", "area_percent_of_strongest": 2, "kinetic_energy_and_motion": "O 63%, Sc 35%"}, {"frequency_cm-1": 284, "symmetry": "E1", "area_percent_of_strongest": 4, "kinetic_energy_and_motion": "O 64%, Sc 33%"}, {"frequency_cm-1": 285, "symmetry": "A1", "area_percent_of_strongest": 16, "kinetic_energy_and_motion": "Sc 72%"}, {"frequency_cm-1": 347, "symmetry": "E1", "area_percent_of_strongest": 6, "kinetic_energy_and_motion": "O 77%; bends SeO₃ groups"}, {"frequency_cm-1": 347, "symmetry": "E2", "area_percent_of_strongest": 10, "kinetic_energy_and_motion": "O 78%; bends SeO₃ groups"}, {"frequency_cm-1": 393, "symmetry": "A1", "area_percent_of_strongest": 5, "kinetic_energy_and_motion": "O 71%, Se 29%; bends SeO₃ groups"}, {"frequency_cm-1": 417, "symmetry": "E2", "area_percent_of_strongest": 19, "kinetic_energy_and_motion": "O 84%; bends SeO₃ groups"}, {"frequency_cm-1": 417, "symmetry": "E1", "area_percent_of_strongest": 23, "kinetic_energy_and_motion": "O 84%; bends SeO₃ groups"}, {"frequency_cm-1": 547, "symmetry": "A1", "area_percent_of_strongest": 22, "kinetic_energy_and_motion": "O 77%; bends SeO₃ groups"}, {"frequency_cm-1": 682, "symmetry": "E1", "area_percent_of_strongest": 5, "kinetic_energy_and_motion": "O 79%, Se 20%; stretches Se–O antisymmetrically"}, {"frequency_cm-1": 683, "symmetry": "E2", "area_percent_of_strongest": 53, "kinetic_energy_and_motion": "O 80%, Se 20%; stretches Se–O antisymmetrically"}, {"frequency_cm-1": 714, "symmetry": "E2", "area_percent_of_strongest": 100, "kinetic_energy_and_motion": "O 82%, Se 18%; stretches Se–O antisymmetrically"}, {"frequency_cm-1": 715, "symmetry": "E1", "area_percent_of_strongest": 48, "kinetic_energy_and_motion": "O 82%, Se 18%; stretches Se–O antisymmetrically"}, {"frequency_cm-1": 810, "symmetry": "A1", "area_percent_of_strongest": 52, "kinetic_energy_and_motion": "O 91%; stretches Se–O symmetrically"}, {"frequency_cm-1": 899, "symmetry": "A1", "area_percent_of_strongest": 50, "kinetic_energy_and_motion": "O 92%; stretches Se–O symmetrically"}], "optical_modes_by_where_symmetry_allows_them": {"Raman": "10E2", "Raman and infrared": "7A1 + 9E1", "neither Raman nor infrared": "2A2 + 8B1 + 2B2"}, "mean_electronic_permittivity": 3.12}, "structure": {"cell": {"a": 5.622, "c": 12.263}, "sites": [["Rb", "2b", "1/3", "2/3", 0], ["Sc", "2b", "1/3", "2/3", 0.3092], ["Se", "2a", 0, 0, 0.3441], ["Se", "2b", "1/3", "2/3", 0.6527], ["O", "6c", 0.1559, 0.8441, 0.4084], ["O", "6c", 0.4904, 0.5096, 0.7119]], "relaxed_in": "r²SCAN", "starting_structure": "a measured one from the Crystallography Open Database"}, "ground_state": {"method": "r²SCAN", "program": "dft", "energy_above_hull_meV_per_atom": 0, "magnetic_order": "none"}, "notes_on_the_results": {"notes": ["Its lines under 50 cm⁻¹ aren't counted among the strongest, in the shares or in the efficiencies. They lie close to the laser's own line, and their areas go nearly as the inverse square of an unsure frequency. As calculated, and in percent of the strongest line above 50 cm⁻¹, the area is 2 at 40 cm⁻¹.", "The line at 65 cm⁻¹ is 65% as strong as the strongest, so the calculation's error could make them change places.", "A spectrum might not resolve the strongest and the line at 715.0 cm⁻¹. As one line, they would have an efficiency of 169 × 10⁻⁹ per cm and steradian, but only vibrations that symmetry makes equal count as one line here.", "For the three strongest lines above 50 cm⁻¹, the sites with at least 15% of the kinetic energy are: O2 (81%) and Se2 (18%) in the E2 line at 714 cm⁻¹; O2 (69%) in the E1 line at 65 cm⁻¹; O1 (79%) and Se1 (20%) in the E2 line at 683 cm⁻¹. An element's sites are numbered in the structure's order."]}, "run_times": {"this_property": ["r²SCAN DFPT Γ-point phonons, permittivity and Born charges with their ground state (20 atoms, 32 k-points, further k-points of its own for the field's response): 41 s on 16 vCPUs (AMD EPYC).", "r²SCAN DFPT Raman tensors and χ⁽²⁾ with their ground state (20 atoms, 18 k-points, 32-point k-mesh for the density and further k-points of its own for the field's response): 1.8 min on 16 vCPUs (AMD EPYC).", "Together these used 40 vCPU-minutes."]}}